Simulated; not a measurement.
{"series": "infrared bands: dissociative adsorption, as the face changes (reaction: Si₂H₆(g) → SiH₃* + SiH₃*; crystal: Si; cover of the other sites: H; site's atoms: Ge and Ge)", "what_changes": "the face", "about": "These values are gathered from the members' own records, and the series may have further members that aren't given here. A pair of members is compared in the methods that have both. The methods disagree on it if two put it in opposite orders, each by more than any stated margin, and it's otherwise too close to tell if one is within that margin. Signs are counted likewise. A percentage is null where the mean size is within the margin. Agreement between methods doesn't show that they're right.", "quantities": [{"quantity": "the harmonic wavenumber of the mean M–H stretch of MH₃, after the step, in cm⁻¹", "methods_and_checks": ["Plane-wave PAW DFT on slabs in VASP 6.6.1, with each method's force constants at its own minimum, for the atoms around the named group alone. In the quantity's name, M stands for an added group's central atom, A for one of the face's own atoms other than C, N, O or a chalcogen, and Hal for a halogen. A mean is over r²SCAN+rVV10's modes of that motion, by our code's assignment, whatever their phase or intensity, so neither it nor a highest mode need be where a member's band peaks. The other methods' modes are matched to those. Anharmonicity, which these values lack, lowers a stretch of H by about 4%, or more if it's hydrogen-bonded. Against 31 measured bands of groups on semiconductors, r²SCAN+rVV10's wavenumbers (with anharmonicity for stretches of H, and otherwise harmonic) are a median 0.6% off, or 12 cm⁻¹, with 12 too high. 30 are within 6%, and the worst is 7% off. Of 23 differences of 20 cm⁻¹ or more between like bands, 23 have the right sign, and their median error is 30%. That passed our marks, which were a median of 2.5%, nine in ten within 6%, four signs in five, and differences to 50%."], "members": [{"member": "(001)-2×1, at the two atoms of one dimer (bare Ge and bare Ge)", "note": "Here it's the mean Si–H stretch of SiH₃ on Ge.", "r²SCAN+rVV10": 2212.0, "rev-vdW-DF2": 2141.0, "PBEsol": 2144.0}, {"member": "(110), at two bonded surface atoms (bare Ge and bare Ge)", "note": "Here it's the mean Si–H stretch of SiH₃ on Ge.", "r²SCAN+rVV10": 2215.0, "rev-vdW-DF2": 2144.0, "PBEsol": 2142.0}], "agreement": {"margin": 10.0, "all methods": {"on_each_member's_sign": {"agree": 2, "disagree": 0}, "on_each_pair's_order": {"agree": 0, "disagree": 0, "too_close_to_tell": 1}}, "rev-vdW-DF2 against r²SCAN+rVV10": {"on_each_member's_sign": {"agree": 2, "disagree": 0}, "on_each_pair's_order": {"agree": 0, "disagree": 0, "too_close_to_tell": 1}, "mean_difference": -71.0, "mean_absolute_difference_as_percent_of_the_mean_size": 3.2, "mean_absolute_difference_in_changes_between_members_as_percent_of_their_mean_size": null}, "PBEsol against r²SCAN+rVV10": {"on_each_member's_sign": {"agree": 2, "disagree": 0}, "on_each_pair's_order": {"agree": 0, "disagree": 0, "too_close_to_tell": 1}, "mean_difference": -70.5, "mean_absolute_difference_as_percent_of_the_mean_size": 3.2, "mean_absolute_difference_in_changes_between_members_as_percent_of_their_mean_size": null}}}, {"quantity": "the harmonic wavenumber of the mean umbrella of MH₃, after the step, in cm⁻¹", "methods_and_checks": ["Plane-wave PAW DFT on slabs in VASP 6.6.1, with each method's force constants at its own minimum, for the atoms around the named group alone. In the quantity's name, M stands for an added group's central atom, A for one of the face's own atoms other than C, N, O or a chalcogen, and Hal for a halogen. A mean is over r²SCAN+rVV10's modes of that motion, by our code's assignment, whatever their phase or intensity, so neither it nor a highest mode need be where a member's band peaks. The other methods' modes are matched to those. Anharmonicity, which these values lack, lowers a stretch of H by about 4%, or more if it's hydrogen-bonded. Against 31 measured bands of groups on semiconductors, r²SCAN+rVV10's wavenumbers (with anharmonicity for stretches of H, and otherwise harmonic) are a median 0.6% off, or 12 cm⁻¹, with 12 too high. 30 are within 6%, and the worst is 7% off. Of 23 differences of 20 cm⁻¹ or more between like bands, 23 have the right sign, and their median error is 30%. That passed our marks, which were a median of 2.5%, nine in ten within 6%, four signs in five, and differences to 50%."], "members": [{"member": "(001)-2×1, at the two atoms of one dimer (bare Ge and bare Ge)", "note": "Here it's the mean umbrella of SiH₃ on Ge.", "r²SCAN+rVV10": 855.0, "rev-vdW-DF2": 823.0, "PBEsol": 799.0}, {"member": "(110), at two bonded surface atoms (bare Ge and bare Ge)", "note": "Here it's the mean umbrella of SiH₃ on Ge.", "r²SCAN+rVV10": 863.0, "rev-vdW-DF2": 833.0, "PBEsol": 805.0}], "agreement": {"margin": 10.0, "all methods": {"on_each_member's_sign": {"agree": 2, "disagree": 0}, "on_each_pair's_order": {"agree": 0, "disagree": 0, "too_close_to_tell": 1}}, "rev-vdW-DF2 against r²SCAN+rVV10": {"on_each_member's_sign": {"agree": 2, "disagree": 0}, "on_each_pair's_order": {"agree": 0, "disagree": 0, "too_close_to_tell": 1}, "mean_difference": -31.0, "mean_absolute_difference_as_percent_of_the_mean_size": 3.6, "mean_absolute_difference_in_changes_between_members_as_percent_of_their_mean_size": null}, "PBEsol against r²SCAN+rVV10": {"on_each_member's_sign": {"agree": 2, "disagree": 0}, "on_each_pair's_order": {"agree": 0, "disagree": 0, "too_close_to_tell": 1}, "mean_difference": -57.0, "mean_absolute_difference_as_percent_of_the_mean_size": 6.6, "mean_absolute_difference_in_changes_between_members_as_percent_of_their_mean_size": null}}}, {"quantity": "the harmonic wavenumber of the highest heavy-atom stretch of MH₃, after the step, in cm⁻¹", "methods_and_checks": ["Plane-wave PAW DFT on slabs in VASP 6.6.1, with each method's force constants at its own minimum, for the atoms around the named group alone. In the quantity's name, M stands for an added group's central atom, A for one of the face's own atoms other than C, N, O or a chalcogen, and Hal for a halogen. A mean is over r²SCAN+rVV10's modes of that motion, by our code's assignment, whatever their phase or intensity, so neither it nor a highest mode need be where a member's band peaks. The other methods' modes are matched to those. Anharmonicity, which these values lack, lowers a stretch of H by about 4%, or more if it's hydrogen-bonded. Against 31 measured bands of groups on semiconductors, r²SCAN+rVV10's wavenumbers (with anharmonicity for stretches of H, and otherwise harmonic) are a median 0.6% off, or 12 cm⁻¹, with 12 too high. 30 are within 6%, and the worst is 7% off. Of 23 differences of 20 cm⁻¹ or more between like bands, 23 have the right sign, and their median error is 30%. That passed our marks, which were a median of 2.5%, nine in ten within 6%, four signs in five, and differences to 50%."], "members": [{"member": "(001)-2×1, at the two atoms of one dimer (bare Ge and bare Ge)", "note": "Here it's the highest heavy-atom stretch of SiH₃ on Ge.", "r²SCAN+rVV10": 353.0, "rev-vdW-DF2": 338.0, "PBEsol": 343.0}, {"member": "(110), at two bonded surface atoms (bare Ge and bare Ge)", "note": "Here it's the highest heavy-atom stretch of SiH₃ on Ge.", "r²SCAN+rVV10": 340.0, "rev-vdW-DF2": 326.0, "PBEsol": 334.0}], "agreement": {"margin": 10.0, "all methods": {"on_each_member's_sign": {"agree": 2, "disagree": 0}, "on_each_pair's_order": {"agree": 0, "disagree": 0, "too_close_to_tell": 1}}, "rev-vdW-DF2 against r²SCAN+rVV10": {"on_each_member's_sign": {"agree": 2, "disagree": 0}, "on_each_pair's_order": {"agree": 1, "disagree": 0}, "mean_difference": -14.5, "mean_absolute_difference_as_percent_of_the_mean_size": 4.2, "mean_absolute_difference_in_changes_between_members_as_percent_of_their_mean_size": 7.7}, "PBEsol against r²SCAN+rVV10": {"on_each_member's_sign": {"agree": 2, "disagree": 0}, "on_each_pair's_order": {"agree": 0, "disagree": 0, "too_close_to_tell": 1}, "mean_difference": -8.0, "mean_absolute_difference_as_percent_of_the_mean_size": 2.3, "mean_absolute_difference_in_changes_between_members_as_percent_of_their_mean_size": 30.8}}}]}